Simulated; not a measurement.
{"formula": "Au3GaSi", "space_group": "Cmcm", "property": "orbital make-up of the electronic states", "method": {"name": "r²SCAN, with Löwdin's projections of the states", "program": "our DFT code", "known_error": "In our tests on 61 crystals, our DFT code and VASP agreed within 0.05 eV on a centre and 1 point on a share nine times in ten, but another choice of orbitals often changes a share by 10 to 60% of itself, and typically moves a centre by 0.1 eV, or by 0.3 for an early metal's d and 0.7 for a metal's p."}, "notes": ["Our DFT code projects the states on free atoms' orbitals, made orthogonal by Löwdin's method, and our own script averages over energy, so counts and shares are approximate.", "A shell's centre is the mean energy of the middle 80% of its filled states, over all its element's atoms, and its marks are the means around their 10% and 90% points. Its count includes its share of the bonds, so a formally empty shell has one too.", "Energies are from the Fermi level, and states are counted down to −12 eV, or −17 for Ga 4s, Ga 4p and Si 3p. A shell may have gaps between its marks, so its centre is a mean and needn't be a level. Weight in a distant band can pull a mark far out, and the centre too.", "Densities of states are of both spins, and are converged to about 5%, except beside narrow peaks and in dips. Those at the Fermi level are averaged over about 0.1 eV, so beside a steep edge they take in its tail.", "The rest of the states lies in shells that aren't named, such as most elements' outer s, or in no orbital, as between the atoms. Most metals' empty p shells aren't projected on, so their neighbours' counts and shares take in part of that weight.", "These states are calculated without spin–orbit coupling, which would split Au 5d."], "structure": {"cell": {"a": 7.049, "b": 16.037, "c": 4.358}, "sites": [["Au", "4c", 0, 0.0509, 0.25], ["Au", "8g", 0.1926, 0.3225, 0.25], ["Ga", "4c", 0, 0.7204, 0.25], ["Si", "4c", 0, 0.8872, 0.25]], "relaxed_in": "r²SCAN", "starting_structure": "a calculated one from the Alexandria database"}, "values": {"filled_shells": {"Au 5d": {"electrons_per_atom": 9.6, "centre_eV": -4.58, "lower_mark_eV": -6.4, "upper_mark_eV": -3.2}, "Ga 4s": {"electrons_per_atom": 1.4, "centre_eV": -6.09, "lower_mark_eV": -9.4, "upper_mark_eV": -1.0}, "Ga 4p": {"electrons_per_atom": 2.0, "centre_eV": -3.76, "lower_mark_eV": -7.3, "upper_mark_eV": -0.5}, "Si 3p": {"electrons_per_atom": 3.0, "centre_eV": -3.54, "lower_mark_eV": -7.3, "upper_mark_eV": -0.5}}, "states_at_the_fermi_level_per_eV_per_atom": 0.38, "mean_states_per_eV_per_atom_in_ranges_from_the_fermi_level": {"−1.5 to 0 eV": 0.35, "−0.3 to 0 eV": 0.39, "0 to 0.3 eV": 0.29, "0 to 1.5 eV": 0.31}, "shares_at_the_fermi_level_percent": {"Si 3p": 33, "Ga 4p": 26, "Au 5d": 16, "Ga 4s": 7, "the rest": 17}, "states_at_the_fermi_level_per_eV_per_atom_of_its_element": {"Au 5d": 0.1, "Ga 4s": 0.13, "Ga 4p": 0.51, "Si 3p": 0.64}}, "ground_state": {"method": "r²SCAN", "program": "our DFT code", "energy_above_hull_meV_per_atom": 123, "magnetic_order": "none"}, "notes_on_the_results": {"notes": ["Within 1.5 eV of the Fermi level the density of states, per eV and atom and averaged over about 0.1 eV, is highest (0.44) at +1.05 eV. Within 1.5 eV of the Fermi level it is lowest (0.22) at +0.40 eV."]}, "run_times": {"this_property": ["Our DFT code, r²SCAN single point with density of states (10 atoms, 288 k-points, 1,500-point k-mesh for the density of states): 45 s on 16 vCPUs (Intel Xeon)."]}}